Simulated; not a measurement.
{"formula": "CsRb2MgF5", "space_group": "Immm", "property": "refractive index and optical absorption", "method": {"name": "r²SCAN by independent particles, moved to HSE06's gap, without excitons, local fields, phonons or spin–orbit coupling", "program": "dft", "known_error": "In our tests on 54 crystals with direct gaps over 1.2 eV, it missed the refractive index measured below the gap by 3% on average, while Abbe numbers were about a quarter too high, and absorption near the edge was often only half the measured."}, "notes": ["The onsets rest on HSE06's gap, which is too narrow in such halides, and leave out excitons, which lower a real edge and so take back part of that error. In our tests on five, that gap lay from 1.5 eV under the measured edge of absorption to 0.3 above it.", "The remaining notes are on the crystal's structure and ground state.", "The gap of a halide in r²SCAN is typically 25 to 35% too narrow, by our tests."], "structure": {"cell": {"a": 4.084, "b": 6.465, "c": 12.666}, "sites": [["Cs", "2a", 0, 0, 0], ["Rb", "4j", 0.5, 0, 0.2811], ["Mg", "2c", 0.5, 0.5, 0], ["F", "2d", 0.5, 0, 0.5], ["F", "8l", 0, 0.2164, 0.3853]], "relaxed_in": "r²SCAN", "starting_structure": "a calculated one from the Alexandria database"}, "values": {"refractive_index_at_long_wavelengths": 1.47, "electronic_permittivity": 2.15, "refractive_index_at_589_nm": 1.47, "birefringence_at_long_wavelengths": 0.007, "birefringence_at_589_nm": 0.007, "abbe_number": 96, "onset_of_direct_absorption_at_1_per_μm_eV": 8.0, "onset_above_band_gap_eV": 0.16, "onset_of_direct_absorption_at_10_per_μm_eV": 9.26, "direct_absorption_at_589_nm_per_μm": 0, "efficiency_of_an_ideal_solar_cell_0.5_μm_thick_by_direct_absorption_percent": 0.0}, "ground_state": {"method": "r²SCAN", "program": "dft", "energy_above_hull_meV_per_atom": 12, "magnetic_order": "none"}, "notes_on_the_results": {"notes": ["Every transition is moved up by 1.24 eV, which makes the least direct gap 7.85 eV, as in HSE06. That is also its band gap, to within 0.02 eV.", "The transition across r²SCAN's least direct gap, at Γ, is allowed: its Kane energy 2|p|²/m is 1.03 eV, as a mean over polarisations (0.00 along a, 3.1 along b and 0.00 along c). That is summed over the 2 transitions within about 0.03 eV of the lowest.", "Some polarisation reaches 1 per μm at 7.88 eV, and at 8.06 eV all of them do, a spread of 0.18 eV. By axis, it is first reached at 8.04 eV along a, 7.88 eV along b and 8.06 eV along c.", "Up to 15 eV, the mean ε₂, smoothed by 0.1 eV, has peaks of 1.9 at 11.4 eV, 2.2 at 13.8 eV and 1.7 at 14.6 eV."]}, "run_times": {"this_property": ["HSE06 single point with band energies (9 atoms, 45 k-points, bands at 7 k-points): 13 s on 16 vCPUs (Intel Xeon).", "r²SCAN single point with independent-particle optics (9 atoms, 120 k-points, 60-point k-mesh for the optics, 75 bands, k·p interpolation between the k-points): 21 s on 4 vCPUs (AMD EPYC).", "r²SCAN single point with independent-particle optics (9 atoms, 120 k-points, 1 k-point for the optics, 25 empty bands): 15 s on 4 vCPUs (Intel Xeon).", "Together these used 5.9 vCPU-minutes."]}}